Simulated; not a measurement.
{"defect": "N in place of Si", "passivant": "H", "place": "3.7 Å into the Si from interface 1, the (001) interface of Si₀.₇₅Ge₀.₂₅ under Si", "stack": "Si₀.₇₅Ge₀.₂₅ on Si(001)", "series": ["H beside an impurity on one Si site of Si (at Si145) in a stack of Si₀.₇₅Ge₀.₂₅ on Si(001), by the impurity", "H beside N on the Si site of Si in a stack of Si₀.₇₅Ge₀.₂₅ on Si(001), by its depth at interface 1, the (001) interface of Si₀.₇₅Ge₀.₂₅ under Si"], "model": "The clean cell has 240 atoms and is 12.2 × 12.2 Å in the plane. It repeats 17 Å of Si₀.₇₅Ge₀.₂₅ and 16 Å of Si, with no vacuum. The cell is a coherent (001) superlattice of 17 Å of Si₀.₇₅Ge₀.₂₅ and 16 Å of Si, with Si's r²SCAN lattice constant in the plane (a = 5.444 Å). The Si₀.₇₅Ge₀.₂₅ is compressed by 0.9%. The alloy is quasi-random, with nearly its mean composition in each plane, and its band edges are those of a small cell that was chosen to match larger random ones'. It was built from the ideal lattices, and r²SCAN relaxed its atoms and, with the alloy ordered, its period.", "method": "Plane-wave PAW DFT in our DFT code, with waves that fade out about a cutoff of 510 eV and end at 561, the one k-point (¼, ¼, ¼) and 0.01 eV of Gaussian smearing. The meta-GGA r²SCAN and the screened hybrid HSE06 each relaxed all the atoms, at a fixed lattice. The learned potential PET-MAD, which knows no charge, relaxed 46 starts of the bare defect and 78 with the passivant, and proposed their forms. Rough neutral single points, and then the relaxed states' orbitals, suggested which charges could be stable with the Fermi level between about -0.3 and 1.1 eV on HSE06's scale below. No charge past ±4 was tried, nor past ±2 in a cell that differs from the clean one only by an O atom or an added H. r²SCAN relaxed the likeliest forms, and any that were built by rule, with the charge +1, 0 or −1 when bare and +2, +1, 0, −1 or −2 with the passivant. In each charge that the bare defect or the passivated one held, it also relaxed any new form among the lowest two that another learned potential found from those forms and 32 or more distortions. For the bare and the passivated defect that search had two rounds, whose starts and forms are counted together, repeats included. The second had more and other distortions, and handed up to twice as many forms to r²SCAN. HSE06 relaxed the lowest of them, and further starts. Each charge's lowest state was then solved again with a free spin and a search for lower electronic states. A charge counts only if it stays at the defect, and its periodic images are removed by this study's own solution of Komsa and Pasquarello's model for layered dielectrics. The single points are only of the charges that HSE06 holds. So small a cell can't show a shallow level. A layer's band edges are calculated apart, in the same functional on a k-mesh, and lined up by the potential at its inner atoms. They are the bulk material's, and lack a thin layer's confinement, though a monolayer's are those of the lone sheet. A crystal's have r²SCAN's shift from spin–orbit coupling, which nothing else has, and a glass's lie in the tails of its bands. No energy has vibrations or temperature.", "known_errors": "Against 10 measured activation energies of H₂'s reaction with dangling bonds and of the H's loss, with zero-point terms, HSE06 was 0.35 eV off on average (16% of their size). That missed our marks, but beat predicting no change between like cases. The others' mean misses were: HISS 0.36 eV (17%), r²SCAN 0.39 eV (18%). At the Si and Ge of a channel, its barriers counted from H₂ in the gas were on average 0.33 eV too low (21%), and its energies to free an H atom 0.48 eV too high (18%). Some of the measured barriers count from H₂ dissolved in the oxide, which could move that first error by 0.1 eV (6%) either way. Those are all in Si, SiGe, SiC or SiO₂, and no other material's, passivant's or step's energy was checked. r²SCAN's anharmonic X–H stretches were on average 2.6% from 12 measured ones, some of them on free surfaces. That failed our check, as it did no better between like cases than predicting no change. Against 10 measured levels of dangling bonds at Si and SiC under SiO₂, HSE06 was 0.58 eV off on average (28% of the gap). That failed our check, as it did no better between like cases than predicting no change. On Si its +1/0 levels were on average 0.31 eV too low (28%), and its 0/−1 levels 0.13 eV too high (12%). On SiC those of a C adatom over a second-layer C, which may not be the measured centre, were 2.01 eV too high (62%). Against 46 measured levels of main-group defects in bulk crystals, placed in the middle of such stacks' channels, HSE06 gave a value for 43, and was 0.13 eV off on average (7% of the gap). That missed our marks, but beat predicting no change between like cases. Against 24 measured levels of transition metals placed likewise, HSE06 was 0.18 eV off on average (13% of the gap). That passed our check. Against 7 measured valence offsets of heterojunctions, HSE06 was 0.12 eV off on average (23% of their size). That missed our marks, but beat predicting no change between like cases. HSE06's isotropic hyperfine couplings were a median of 22% from 9 measured ones. That missed our marks, but beat predicting no change between like cases. This stack's HSE06 barrier for holes from Si₀.₇₅Ge₀.₂₅ into Si, as a mean over its interfaces, is 0.04 eV (21%) over the median of 4 laboratories' measurements. A 4×4 k-mesh moved r²SCAN's formation energies of seven defects by up to 0.03 eV (about 1%) in a stack on Si that is 12 Å wide, and a Si vacancy's by 0.18 eV (about 5%) in one of 11 Å. The search for forms had one round unless the method says two, and it can miss a lower one, above all in a glass. After one round, a harder search put some charge over 0.1 eV lower in r²SCAN in 18 of 70 random defects, by 0.55 eV on average (19% of those formation energies) and up to 1.3. After two, a third round did so in 8 of 50 others, by 0.47 eV on average (23% of those formation energies) and up to 1.0. A state with fewer than two unpaired electrons had our DFT code's light search for lower electronic states, and its standard one lowered none of 180 such states. In 139 defects, VASP's r²SCAN levels on the same structures differed by 0.02 eV on average (0.8% of the first layer's HSE06 gap). In 73 cases drawn at random, a wider search from another seed found a passivated form over 0.1 eV lower in r²SCAN for 21, by up to 3.44 eV (74% of its binding energy). In 69 cases, VASP's r²SCAN binding energy on the same structures differed by 0.03 eV on average (0.5%).", "notes": ["The lone interstitial: In HSE06's charge +1 it brings the new bonds Si188–H241 and Si199–H241. In HSE06's charge −1 it brings the new bond Si199–H241.", "With the passivant: None of the other charges that were tried gave HSE06 a deep level in that range. This cell can't show a shallow level."], "conventions": "Edges, levels and orbitals count from each functional's own valence edge of Si₀.₇₅Ge₀.₂₅, where that layer comes nearest to the bare defect, though a lone interstitial inside that layer counts from the edge at its own place. A built-in field makes that edge vary with depth, which moves any energy that changes the charge. A binding energy is what it takes to remove the passivant, and a reaction energy is negative where passivation gives energy off. An energy at an edge or at mid-gap has the Fermi level there in Si₀.₇₅Ge₀.₂₅, and each defect in its lowest held charge. Atoms keep their numbers in the clean stack, added ones follow those, and z runs across the layers. Each near atom is at its periodic image nearest the defect, so a bond may cross the cell's edge. An IAO charge is an atom's charge in our DFT code's intrinsic atomic orbitals.", "band_edges_eV": {"HSE06": {"Si₀.₇₅Ge₀.₂₅": {"valence": 0.0, "conduction": 0.91}, "Si": {"valence": -0.26, "conduction": 0.86}}, "HISS": {"Si₀.₇₅Ge₀.₂₅": {"valence": 0.0, "conduction": 1.17}, "Si": {"valence": -0.28, "conduction": 1.12}}, "TASK": {"Si₀.₇₅Ge₀.₂₅": {"valence": 0.0, "conduction": 0.83}, "Si": {"valence": -0.25, "conduction": 0.75}}, "r²SCAN": {"Si₀.₇₅Ge₀.₂₅": {"valence": 0.0, "conduction": 0.57}, "Si": {"valence": -0.24, "conduction": 0.52}}, "G₀W₀ from HSE06, in the bulk crystal, on HSE06's scale, with no like correction to the defect's levels": {"known_error": "G₀W₀'s edges aren't shown to be better than the hybrids'. It has no vertex terms or vibrations, its gap of Si is 1.41 eV, or 26% over the 1.12 measured at room temperature, and a start from r²SCAN made seven crystals' gaps 6 to 15% narrower.", "Si₀.₇₅Ge₀.₂₅": {"valence": -0.55, "conduction": 0.62}, "Si": {"valence": -0.81, "conduction": 0.6}}}, "binding_energy_eV": {"against a free H atom": {"with both in charge 0": {"HSE06": 2.93, "HISS": 3.01, "r²SCAN": 2.93}, "at the valence edge": {"HSE06": 2.76, "HISS": 2.82, "r²SCAN": 2.93}, "at mid-gap": {"HSE06": 2.93, "HISS": 3.01, "r²SCAN": 2.93}, "at the conduction edge": {"HSE06": 2.64, "HISS": 2.75, "r²SCAN": 2.77}}, "against interstitial H, as found at one place 6.8 Å into the Si": {"at the valence edge, where HSE06 gives that the charge +1": {"HSE06": 1.63, "r²SCAN": 1.92}, "at mid-gap, where HSE06 gives that the charge +1": {"HSE06": 2.25, "r²SCAN": 2.2}, "at the conduction edge, where HSE06 gives that the charge −1": {"HSE06": 1.63, "r²SCAN": 1.79}}}, "reaction_energy_at_mid-gap_eV": {"exchanging atoms with H₂ molecules": {"HSE06": -0.67, "HISS": -0.75, "r²SCAN": -0.6}}, "effect on the gap of Si₀.₇₅Ge₀.₂₅": {"bare, it has a deep level in the gap; with the passivant, it is neutral across the gap": ["HSE06", "HISS", "r²SCAN"]}, "lowest_held_charges_as_the_Fermi_level_rises_through_that_gap": {"bare": {"HSE06": ["+1", "0", "−1"], "HISS": ["+1", "0", "−1"], "TASK": ["0", "−1"], "r²SCAN": ["0", "−1"]}, "passivated": {"HSE06": ["0"], "HISS": ["0"], "r²SCAN": ["0"]}}, "charge_transition_levels_eV": {"bare": {"+1/0": {"HSE06": 0.17, "HISS": 0.19, "TASK": -0.11, "r²SCAN": -0.1}, "0/−1": {"HSE06": 0.62, "HISS": 0.91, "TASK": 0.53, "r²SCAN": 0.4}}, "passivated": "No deep level was found."}, "agreement_of_the_functionals": {"spread_of_the_binding_energy_at_mid-gap": "0.08 eV, or 3% of HSE06's binding energy", "all_give_the_reaction_with_the_elements_one_sign": true, "all_give_one_effect_on_the_gap": true}, "bare_at_mid-gap_in_HSE06": [{"charge": "0", "net_spin_moment_mu_B": 1, "atoms": [{"atom": "N241", "bonds_angstrom": {"Si135": 1.836, "Si160": 1.837, "Si155": 1.838}, "bond_angles_degrees": [118.2, 118.2, 118.5], "iao_charge": -0.96}, {"atom": "Si140", "bonds_angstrom": {"Si150": 2.319, "Si130": 2.321, "Si125": 2.327}, "bond_angles_degrees": [111.7, 112.3, 113.8], "iao_charge": -0.03, "iao_charge_in_the_clean_stack": 0.0}], "new_bonds_angstrom": {"Si135–N241": 1.84, "Si155–N241": 1.84, "Si160–N241": 1.84}, "largest_move_of_a_host_atom_angstrom": {"within 5 Å": 0.4, "beyond": 0.14}, "hirshfeld_spins": {"Si140": 0.48}, "hyperfine_couplings_MHz": [{"atom": "Si140", "isotope": "Si-29", "isotropic": -244.7, "principal_values": [-372.9, -180.7, -180.5]}, {"atom": "Si112", "isotope": "Si-29", "isotropic": -31.4, "principal_values": [-39.9, -27.7, -26.6]}, {"atom": "N241", "isotope": "N-14", "isotropic": 29.5, "principal_values": [26.9, 26.9, 34.8]}, {"atom": "Si150", "isotope": "Si-29", "isotropic": 9.4, "principal_values": [6.3, 10.1, 11.8]}], "included_correction_for_periodic_images_eV": 0.0}], "passivated_in_HSE06": [{"charge": "0", "net_spin_moment_mu_B": 0, "atoms": [{"atom": "N241", "bonds_angstrom": {"Si160": 1.828, "Si135": 1.828, "Si155": 1.83}, "bond_angles_degrees": [119.5, 119.5, 120.0], "iao_charge": -0.96}, {"atom": "H242", "bonds_angstrom": {"Si140": 1.472}, "iao_charge": -0.07}], "new_bonds_angstrom": {"Si135–N241": 1.83, "Si140–H242": 1.47, "Si155–N241": 1.83, "Si160–N241": 1.83}, "largest_move_of_a_host_atom_angstrom": {"within 5 Å": 0.41, "beyond": 0.15}, "included_correction_for_periodic_images_eV": 0.0, "near_atoms_angstrom": {"N241": [-0.77, -0.26, 0.6], "H242": [0.77, 0.26, -0.6], "Si135": [-1.84, -0.62, -0.83], "Si155": [-0.86, 1.38, 1.41], "Si160": [0.14, -1.62, 1.41], "Si140": [1.93, 0.66, -1.42], "Si128": [-2.45, 1.12, -2.43], "Si124": [-1.32, -2.4, -2.41], "Si148": [-1.32, 3.41, 0.14], "Si149": [0.98, -3.53, 0.14], "Si170": [2.12, -1.2, 2.74], "Si165": [0.98, 2.25, 2.74], "Si150": [3.59, 1.23, 0.1], "Si130": [2.44, -1.25, -2.63], "Si125": [1.16, 2.47, -2.67], "Si147": [-3.84, -1.3, 0.19], "Si168": [-2.66, 1.12, 2.89], "Si164": [-1.45, -2.51, 2.88], "Si175": [-2.05, -0.69, 4.25]}}], "hydrogen's_vibrations_in_r²SCAN": {"charge": "0", "stretches_with_only_that_bond's_atoms_moving_per_cm": [{"bond": "Si140–H242", "length_angstrom": 1.471, "with_H": {"harmonic": 2265, "anharmonic_fundamental": 2170}, "with_D": {"harmonic": 1630, "anharmonic_fundamental": 1581}}], "harmonic_modes_of_its_H_with_all_other_atoms_held_per_cm": [566, 574, 2233], "their_zero_point_energy_eV": {"H": 0.209, "D": 0.148}}, "higher_forms_with_the_passivant": {"charge 0": {"r²SCAN": [{"eV_higher": 0.03, "net_spin_moment_mu_B": 0, "new_bonds_angstrom": {"Si135–N241": 1.83, "Si140–N241": 1.83, "Si155–N241": 1.83, "Si160–H242": 1.47}}, {"eV_higher": 0.58, "net_spin_moment_mu_B": 0, "new_bonds_angstrom": {"Si135–N241": 1.96, "Si155–N241": 1.96, "Si160–N241": 1.95, "N241–H242": 1.11}}, {"eV_higher": 1.09, "net_spin_moment_mu_B": 0, "new_bonds_angstrom": {"Si140–N241": 1.98, "Si155–N241": 1.97, "Si160–N241": 1.97, "N241–H242": 1.04}}]}}, "run_times": ["r²SCAN relaxation in our DFT code, 68 runs (240 to 241 atoms): 38 to 510 s each on 16 vCPUs (AMD EPYC, Intel Xeon).", "search of the defect's forms with the learned potential PET-MAD, 6 runs (240 to 241 atoms): 197 to 548 s each on 16 vCPUs (AMD EPYC, Intel Xeon).", "r²SCAN single point with a search for lower states in our DFT code, 9 runs (240 to 241 atoms): 111 to 202 s each on 16 vCPUs (AMD EPYC).", "r²SCAN rough single points on the proposed forms in our DFT code, 17 runs (240 to 241 atoms): 36 to 163 s each on 16 vCPUs (AMD EPYC, Intel Xeon).", "relaxations with a learned potential, and not DFT, 16 runs (240 to 241 atoms): 4 to 9 s each on one shared H100.", "HSE06 relaxation in our DFT code, 2 runs (240 atoms): 15 to 23 s each on one H200.", "HSE06 single point with a search for lower states in our DFT code, 7 runs (240 to 241 atoms): 35 to 45 s each on one H200.", "HSE06 relaxation in our DFT code, 6 runs (240 to 241 atoms): 198 to 299 s each on 16 vCPUs (AMD EPYC).", "HSE06 relaxation in our DFT code, 4 runs (240 to 241 atoms): 266 to 400 s each on 32 vCPUs (AMD EPYC).", "HSE06 single point with a search for lower states in our DFT code (240 atoms): 37 s on one H100.", "HISS single point with a search for lower states in our DFT code, 3 runs (240 atoms): 52 to 60 s each on one H100.", "HISS single point with a search for lower states in our DFT code, 2 runs (240 to 241 atoms): 59 s each on one H200.", "TASK single point with a search for lower states in our DFT code, 4 runs (240 atoms): 140 to 201 s each on 16 vCPUs (AMD EPYC).", "r²SCAN displacements of hydrogen in our DFT code (241 atoms): 362 s on 16 vCPUs (AMD EPYC)."]}